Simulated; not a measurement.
{"formula": "SrRh2SnSb", "space_group": "P4/nmm", "property": "relaxed structure and formation energy", "method": {"name": "r²SCAN", "program": "dft", "known_error": "On compounds other than oxides and halides in our tests, it missed measured formation enthalpies by 0.06 eV per atom and volumes by 1.6% on average. Its competing phases and elements may have used any of our builds. Put on one zero, their energies agreed within 0.13 meV per atom in nine of ten, but about one magnetic run in fifty ended in another state."}, "notes": ["A learned potential took the relaxation's first steps, and DFT finished it. No distortion of lower symmetry was looked for, except any that an order of spins or orbitals brings, so the crystal may be unstable against one.", "The values with spin–orbit coupling rest on a further run, with no atom moved. All the others leave it out.", "The hull is built from a list of measured and predicted phases of these elements, in the same method. Most of those were relaxed by a learned potential and then loosely by DFT, which in a few left the potential's cell as it was.", "In our tests the cohesive energies of 22 transition metals missed by 0.4 eV per atom on average, and a compound carries its elements' errors in proportion.", "The states at the Fermi level are averaged over about 0.1 eV.", "A label such as Rh1 counts that element's sites, in the structure's order.", "The formation energy is relative to fcc Sr (ferromagnetic in r²SCAN, unlike the real metal; the moments lower that metal by about 8 meV per Sr atom), fcc Rh, grey Sn and rhombohedral Sb.", "r²SCAN puts grey tin, the reference for Sn, about 0.1 eV per atom too far below white tin, the metal (against the real difference in Mehl et al., arXiv:2010.07168). So a metal's formation energy can be about 0.1 eV too high for each Sn atom, as our fit to measured intermetallics also finds, with a wide scatter. That changes its energy above the hull only where elemental Sn is a competing phase."], "values": {"formation_energy_eV_per_atom": -0.71, "energy_above_hull_meV_per_atom": 39, "cohesive_energy_eV_per_atom": 4.41, "band_gap_eV": 0.0, "states_at_fermi_level_per_eV_per_atom": 0.53, "unenhanced_sommerfeld_coefficient_mJ_per_K2_per_mol_of_atoms": 1.24, "density_g_per_cm3": 7.97, "volume_Å3_per_atom": 22.25, "magnetic_order": "none", "formation_energy_with_spin_orbit_eV_per_atom": -0.706, "band_gap_with_spin_orbit_eV": 0.0, "states_at_fermi_level_with_spin_orbit_per_eV_per_atom": 0.53, "dimensions_of_bonding": 3, "is_polar": false, "nearest_neighbours_Å": {"Rh–Sb": 2.63, "Rh–Sn": 2.65, "Sr–Rh": 3.47}, "neighbours": {"Sr": "8 Rh (4 at 3.47 and 4 at 3.54 Å), 4 Sb at 3.50 Å and 4 Sn at 3.50 Å [1 more Sn at 3.91 Å]", "Rh1": "4 Sn at 2.65 Å, 4 Rh at 3.26 Å and 4 Sr at 3.47 Å", "Rh2": "4 Sb at 2.63 Å, 1 Sn at 2.66 Å and 4 Sr at 3.54 Å", "Sn": "5 Rh (4 at 2.65 and 1 at 2.66 Å) and 4 Sr at 3.50 Å [1 more Sr at 3.91 Å]", "Sb": "4 Rh at 2.63 Å, 4 Sb at 3.26 Å and 4 Sr at 3.50 Å"}, "lowest_mixture_of_other_formulas": [{"formula": "Sr2Rh4SnSb3", "space_group": "P-4m2", "share_of_atoms": 0.667, "formation_energy_eV_per_atom": -0.772, "structure_is_from": "Alexandria"}, {"formula": "SrRh2Sn2", "space_group": "P4/nmm", "share_of_atoms": 0.333, "formation_energy_eV_per_atom": -0.679, "structure_is_from": "OQMD"}], "energy_above_that_mixture_meV_per_atom": 31}, "structure": {"origin_choice": 2, "cell": {"a": 4.612, "c": 10.463}, "sites": [["Sr", "2c", 0.25, 0.25, 0.2479], ["Rh", "2a", 0.75, 0.25, 0], ["Rh", "2c", 0.25, 0.25, 0.6202], ["Sn", "2c", 0.25, 0.25, 0.8746], ["Sb", "2b", 0.75, 0.25, 0.5]], "relaxed_in": "r²SCAN", "before_relaxation": {"source": "a calculated one from the Open Quantum Materials Database", "space_group": "P4/nmm", "origin_choice": 2, "cell": {"a": 4.627, "c": 10.595}, "sites": [["Sr", "2c", 0.25, 0.25, 0.2478], ["Rh", "2a", 0.75, 0.25, 0], ["Rh", "2c", 0.25, 0.25, 0.6218], ["Sn", "2c", 0.25, 0.25, 0.8743], ["Sb", "2b", 0.75, 0.25, 0.5]]}}, "notes_on_the_results": {"notes": ["The crystal lies 39 meV per atom above another structure of this formula, one from OQMD in space group P4/nmm too but with its atoms arranged differently. That structure has a formation energy of −0.749 eV per atom and 22.0 Å³ per atom, and is listed with 10 atoms in its primitive cell. On its own mesh of k-points, that structure's gap is zero in r²SCAN (a full calculation may find another magnetic order, and a gap that differs by about 1 eV).", "No lower state came from starting with parallel or opposed spins. The first, coarse run had moments, which died in the relaxation."]}, "run_times": {"relaxation_and_ground_state": ["The learned potential PET-MAD, first guess at the structure, which DFT may not use (10 atoms): 10 s on 4 vCPUs (AMD EPYC).", "r²SCAN single point, 9 runs (10 atoms): from 9 s (196 k-points, light settings) to 46 s (196 k-points, spin-polarised, light settings) on 4 vCPUs, summing to 2.6 min.", "r²SCAN single point, 3 runs (20 atoms, spin-polarised, light settings): from 10 s (98 k-points) to 54 s (108 k-points) on 16 vCPUs, summing to 84 s.", "r²SCAN relaxation, 2 runs (10 atoms, 192 k-points, spin-polarised, 6 steps): 18 to 21 s each on 16 vCPUs.", "r²SCAN single point with band energies (10 atoms, 196 k-points, bands at 121 k-points): 11 s on 16 vCPUs (AMD EPYC).", "r²SCAN single point with density of states (10 atoms, 147 k-points, 1,176-point k-mesh for the density of states): 7 s on 16 vCPUs (AMD EPYC).", "r²SCAN+SOC single point with density of states (10 atoms, 147 k-points, 1,176-point k-mesh for the density of states): 45 s on 16 vCPUs (Intel Xeon).", "Together these used 61 vCPU-minutes."]}}